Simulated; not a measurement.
{"formula": "Mn3GeN", "space_group": "Cmcm", "property": "plasma frequency and Fermi velocity", "method": {"name": "r²SCAN", "program": "The DFT code and BoltzTraP2 26.3.1", "known_error": "In our tests on 28 metals, its plasma frequencies missed the measured ones by 13% in the median and were mostly too high, most of all in the magnets Fe and FeSn, at 1.7 and 2.6 times the measured."}, "notes": ["BoltzTraP2 interpolated the bands from 980 irreducible k-points. The sums over the Fermi surface are at 300 K, without spin–orbit coupling. The plasma frequency is Drude's, unscreened. All electrons are taken to have one mean free path λ, which isn't calculated. Correlations that make electrons heavier are left out.", "These are the figures of the magnetic order that is given, and can change much with that order.", "The remaining notes are on the crystal's structure and ground state.", "r²SCAN can give a metal moments that are too large, or that the real one lacks, and can choose the wrong order.", "r²SCAN's large moments on Mn made several metals' volumes over 5% too large in our tests."], "structure": {"cell": {"a": 3.076, "b": 10.969, "c": 7.631}, "sites": [["Mn", "4c", 0, 0.0367, 0.25], ["Mn", "8f", 0, 0.37, 0.0492], ["Ge", "4c", 0, 0.7376, 0.25], ["N", "4a", 0, 0, 0]], "relaxed_in": "r²SCAN", "starting_structure": "a calculated one from the Open Quantum Materials Database"}, "values": {"plasma_frequency_eV": 2.18, "rms_fermi_velocity_1e5_m_per_s": 2.66, "resistivity_times_mean_free_path_1e-16_ohm_m2": 30.5, "lowest_plasma_frequency_eV": 2.03, "highest_plasma_frequency_eV": 2.45, "resistivity_times_mean_free_path_along_best_axis_1e-16_ohm_m2": 25.7, "resistivity_times_mean_free_path_along_worst_axis_1e-16_ohm_m2": 34.3}, "ground_state": {"method": "r²SCAN", "program": "dft", "energy_above_hull_meV_per_atom": 0, "magnetic_order": "antiferromagnetic"}, "notes_on_the_results": {"notes": ["The plasma frequency is 2.45 eV along b, 2.05 along c and 2.03 along a, with a root mean square of 2.18. On their own k-mesh, these sums have 0.33 states per eV and atom at the Fermi level.", "The resistivity times λ is 25.7 × 10⁻¹⁶ Ω m² along b, 33.0 along a and 34.3 along c, with a harmonic mean of 30.5."]}, "run_times": {"this_property": ["r²SCAN single point with band energies, 9 runs (20 atoms, 400 k-points, spin-polarised): from 20 s (bands at 66 k-points) to 2.8 min (bands at 320 k-points) on 16 vCPUs, summing to 14 min.", "BoltzTraP2, band interpolation and Boltzmann transport, 4 runs (20 atoms): from 3 s (14 bands, 66 irreducible k-points) to 8 s (16 bands, 980 irreducible k-points) on 4 vCPUs (AMD EPYC), summing to 19 s.", "Together these used 3.8 vCPU-hours."]}}